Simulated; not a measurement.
{"material": "amorphous In₀.₈Mg₀.₂O₁.₄ on monolayer WSe₂", "family": "amorphous insulators on monolayer channels", "design": {"channel": "WSe2", "host": "In", "guest": "Mg", "share": 0.2, "nitrogen": 0}, "what": "one periodic stack of amorphous In₀.₈Mg₀.₂O₁.₄ and monolayer WSe₂, with two interfaces", "formula": "In48Mg12W12H8O88Se24", "method": "A stack is periodic, with one perfect trigonal prismatic sheet of 12 formula units between the two faces of a film of the insulator. The film was melted and quenched alone by the learned potential PET-MAD, with every mass set to 25 u, and four hydrogens on each face, which extra anions balance (two H₂O in an oxide). Restraints kept it within 21 Å, the anions apart, and each hydrogen on an anion near its face. That potential, with D3's dispersion, laid the sheet on the film and set the stack's height. Then r²SCAN+rVV10 relaxed its atoms for up to about eight steps at Γ, and r²SCAN at one other k-point lined up the sheet and the film's middle by the potentials at their atoms. The insulator's edges are medians over 6 cells of the glass alone, which PET-MAD quenched and r²SCAN relaxed. They are from PBE0 with 1/ε∞ of exact exchange, in one snapshot of PET-MAD's zero-point and 300 K vibrations. The sheet is cut from the 2H crystal, as r²SCAN+rVV10 relaxes that. Its edges are the free sheet's in HSE06, each moved as spin–orbit coupling moves r²SCAN's. The code is our DFT code, but for the crystal, the spin–orbit shifts and the glass's ε∞, which are VASP's.", "check_against_measurements": {"summary": "This method failed its check, against 20 barriers for holes by photoemission on MoS₂ and WS₂ of one or more layers. A change of insulator was 1.31 eV off (root mean square), where 0.5 was allowed and predicting no change gives 1.28. The values were 1.0 eV off, and the worst, one each of TiO₂ and ZnO, 2.5 eV. Three changes of channel on silica were 0.95 eV off, against 0.57. Six conduction edges by internal photoemission were from 0.4 eV too low to 1.4 eV too high. These figures are from before hydrogen was tethered to the anions in the melt. The channel's gap, which the barrier for electrons subtracts, is unchecked, as are the density, the permittivity and the bonds.", "properties": {}}, "caveats": ["The barriers rest on the dipoles of the film's faces, which the potential and the assumed amount of hydrogen set, and the standard errors leave that out. The potential feels no long-range field, and nothing keeps a film unpolarised. So a stack's barriers are for the film's middle, between faces whose own can differ by 2 eV. An insulator that is grown on a sheet may meet it quite differently, and its screening of the sheet's gap isn't included.", "A stack has a gap if r²SCAN gives it over 0.3 eV at its one k-point. The others are averaged in, and the mean is unsound if they are the majority.", "By our own rule, a cell is partly crystallised if its cations' strongest Bragg peak is over half a perfect crystal's. Glassy ones have 0.15 to 0.4 of it, and some lie between.", "The hybrid's gaps of these glasses can miss those of real films by about 2 eV either way. Silica's is 9.9 eV against a measured 8.9 (Afanas'ev and Stesmans, 2000).", "The quick quench leaves defects in some films, such as molecules of water, or silicon with under four anions."], "this_stack": {"electron_barrier_ev": -1.156, "hole_barrier_ev": 2.225, "r2scan_gap_at_one_k_point_ev": 1.421}, "mean_of_all_stacks": {"electron_barrier_ev": -1.091, "hole_barrier_ev": 2.159, "percent_with_a_gap": 100.0}, "partly_crystallised": false, "strongest_bragg_peak_of_the_cations": 0.17, "closest_pair_across_without_hydrogen": {"atoms": "Se–O", "angstrom": 2.9}, "hydrogens_on_no_anion": 0, "oxygens_with_two_or_more_hydrogens": 0, "quench_ps": 15.6, "structure_from_learned_potential": {"lattice_angstrom": [[11.424, 0.0, 0.0], [-5.712, 9.894, 0.0], [0.0, 0.0, 27.444]], "sites_fractional": [["W", 0.1658, 0.6356, 0.0623], ["Se", 0.8333, 0.3006, 0.0017], ["Se", 0.8339, 0.2994, 0.1206], ["W", 0.3316, 0.9671, 0.0617], ["Se", 0.9997, 0.6341, 0.0009], ["Se", 0.9981, 0.6337, 0.1229], ["W", 0.1669, 0.1345, 0.0609], ["Se", 0.8337, 0.8008, 0.0006], ["Se", 0.8324, 0.8006, 0.122], ["W", 0.3333, 0.4684, 0.0612], ["Se", 0.9995, 0.1344, 0.0002], ["Se", 0.0003, 0.1343, 0.1212], ["W", 0.4997, 0.801, 0.0622], ["Se", 0.167, 0.4713, 0.0016], ["Se", 0.1667, 0.4677, 0.122], ["W", 0.4993, 0.3016, 0.0609], ["Se", 0.1662, 0.9671, 0.0007], ["Se", 0.166, 0.9686, 0.1222], ["W", 0.6662, 0.6343, 0.0611], ["Se", 0.3329, 0.302, 0.0002], ["Se", 0.3331, 0.3014, 0.1216], ["W", 0.8329, 0.967, 0.0613], ["Se", 0.4997, 0.6356, 0.0007], ["Se", 0.4998, 0.6341, 0.1223], ["W", 0.6659, 0.132, 0.0613], ["Se", 0.3328, 0.801, 0.0012], ["Se", 0.3327, 0.8017, 0.1227], ["W", 0.8331, 0.4683, 0.0615], ["Se", 0.4994, 0.133, 0.001], ["Se", 0.5, 0.1351, 0.1217], ["W", 0.9999, 0.801, 0.0617], ["Se", 0.6672, 0.4677, 0.0003], ["Se", 0.6656, 0.4676, 0.1215], ["W", 0.0016, 0.3017, 0.061], ["Se", 0.6657, 0.9654, 0.0012], ["Se", 0.6674, 0.9678, 0.1222], ["O", 0.1969, 0.7961, 0.544], ["In", 0.0031, 0.402, 0.8622], ["O", 0.1212, 0.7845, 0.782], ["O", 0.0313, 0.7632, 0.3552], ["O", 0.4385, 0.134, 0.3734], ["In", 0.6226, 0.3853, 0.3829], ["O", 0.0947, 0.0938, 0.7457], ["In", 0.4275, 0.3259, 0.8211], ["In", 0.8757, 0.3077, 0.5781], ["O", 0.4208, 0.6767, 0.8035], ["O", 0.6029, 0.313, 0.4553], ["O", 0.0506, 0.3189, 0.6046], ["O", 0.2777, 0.3797, 0.3241], ["O", 0.9545, 0.4453, 0.6678], ["O", 0.153, 0.3676, 0.904], ["O", 0.8046, 0.6473, 0.5014], ["O", 0.6013, 0.3297, 0.7885], ["O", 0.6509, 0.7022, 0.3395], ["In", 0.8519, 0.548, 0.6442], ["In", 0.0769, 0.2563, 0.77], ["In", 0.9809, 0.6659, 0.5381], ["O", 0.7189, 0.1751, 0.6258], ["In", 0.9856, 0.5431, 0.2457], ["In", 0.9598, 0.5368, 0.3585], ["O", 0.3841, 0.881, 0.8594], ["O", 0.7928, 0.4014, 0.2184], ["O", 0.1448, 0.9816, 0.6658], ["In", 0.2602, 0.7307, 0.7957], ["In", 0.0277, 0.0652, 0.3953], ["O", 0.2737, 0.584, 0.4995], ["In", 0.2439, 0.1885, 0.6866], ["O", 0.6398, 0.6801, 0.594], ["In", 0.0967, 0.5154, 0.4515], ["O", 0.5351, 0.1693, 0.2529], ["In", 0.3161, 0.7262, 0.2544], ["O", 0.1509, 0.0149, 0.5679], ["In", 0.6377, 0.8347, 0.2832], ["O", 0.2095, 0.3549, 0.7063], ["In", 0.3204, 0.5198, 0.8618], ["O", 0.723, 0.1673, 0.5281], ["In", 0.2158, 0.8986, 0.6128], ["O", 0.9103, 0.4501, 0.798], ["In", 0.1541, 0.4717, 0.6601], ["O", 0.9544, 0.1085, 0.4579], ["O", 0.9789, 0.1574, 0.3376], ["O", 0.7008, 0.87, 0.8386], ["O", 0.0417, 0.2063, 0.2393], ["O", 0.4775, 0.4421, 0.4088], ["Mg", 0.6744, 0.8147, 0.398], ["O", 0.0077, 0.3691, 0.5093], ["Mg", 0.7769, 0.0701, 0.8526], ["Mg", 0.6718, 0.3717, 0.2764], ["In", 0.331, 0.2302, 0.3375], ["O", 0.6931, 0.1018, 0.91], ["O", 0.1601, 0.5994, 0.3823], ["O", 0.788, 0.6034, 0.8421], ["In", 0.4879, 0.119, 0.7662], ["In", 0.8267, 0.2057, 0.3524], ["O", 0.369, 0.8788, 0.4406], ["Mg", 0.9911, 0.0521, 0.2814], ["O", 0.6499, 0.1812, 0.7146], ["O", 0.8394, 0.3737, 0.9004], ["In", 0.1208, 0.3702, 0.2889], ["O", 0.5078, 0.3881, 0.5412], ["O", 0.161, 0.5263, 0.237], ["O", 0.9667, 0.737, 0.6096], ["In", 0.5862, 0.0188, 0.578], ["O", 0.8697, 0.8657, 0.3891], ["In", 0.9165, 0.6543, 0.7805], ["O", 0.2692, 0.375, 0.8036], ["O", 0.8071, 0.5364, 0.7204], ["O", 0.4934, 0.8419, 0.5395], ["Mg", 0.3791, 0.8046, 0.6879], ["O", 0.4879, 0.5013, 0.8735], ["In", 0.0509, 0.0521, 0.5085], ["O", 0.2286, 0.2529, 0.5125], ["O", 0.431, 0.0719, 0.6014], ["O", 0.8378, 0.9348, 0.6625], ["Mg", 0.6033, 0.4462, 0.7226], ["O", 0.8395, 0.471, 0.5662], ["O", 0.8941, 0.1817, 0.728], ["In", 0.9777, 0.9313, 0.6174], ["Mg", 0.2263, 0.8937, 0.4792], ["In", 0.6332, 0.7748, 0.6593], ["O", 0.23, 0.1812, 0.4046], ["O", 0.9621, 0.3992, 0.3067], ["O", 0.3269, 0.2828, 0.6198], ["In", 0.5622, 0.2192, 0.6526], ["In", 0.5298, 0.0747, 0.3199], ["O", 0.144, 0.7545, 0.2466], ["In", 0.3531, 0.1854, 0.5592], ["In", 0.8794, 0.9622, 0.7381], ["Mg", 0.7202, 0.0638, 0.6855], ["O", 0.3105, 0.5344, 0.6004], ["O", 0.1645, 0.0574, 0.3024], ["In", 0.9241, 0.74, 0.4321], ["O", 0.6377, 0.4256, 0.645], ["In", 0.4519, 0.7568, 0.468], ["O", 0.2694, 0.6202, 0.7177], ["In", 0.3101, 0.7032, 0.5691], ["O", 0.3507, 0.8752, 0.3171], ["O", 0.9218, 0.8415, 0.7789], ["Mg", 0.1349, 0.9641, 0.7814], ["In", 0.8388, 0.7275, 0.3231], ["In", 0.8423, 0.2026, 0.4663], ["O", 0.8063, 0.5653, 0.3906], ["O", 0.3219, 0.1135, 0.8035], ["In", 0.4916, 0.4785, 0.6102], ["O", 0.6845, 0.0895, 0.4169], ["In", 0.5609, 0.8847, 0.7922], ["O", 0.697, 0.2811, 0.3355], ["O", 0.9583, 0.2122, 0.8332], ["O", 0.4387, 0.6691, 0.2888], ["O", 0.6231, 0.0828, 0.815], ["O", 0.838, 0.8714, 0.2725], ["O", 0.2502, 0.7472, 0.6358], ["In", 0.7307, 0.3993, 0.8477], ["In", 0.513, 0.0976, 0.4412], ["O", 0.409, 0.9028, 0.7497], ["O", 0.1817, 0.5855, 0.8528], ["O", 0.0722, 0.9204, 0.4627], ["O", 0.3637, 0.0991, 0.4902], ["O", 0.5279, 0.3875, 0.3152], ["O", 0.5264, 0.2504, 0.8822], ["In", 0.649, 0.6677, 0.832], ["O", 0.5437, 0.5235, 0.7752], ["Mg", 0.3287, 0.7697, 0.3774], ["O", 0.8823, 0.9476, 0.5546], ["In", 0.3802, 0.287, 0.4579], ["O", 0.4385, 0.2333, 0.7085], ["In", 0.1861, 0.3899, 0.5456], ["In", 0.1735, 0.8837, 0.3049], ["O", 0.6474, 0.7904, 0.4675], ["O", 0.5146, 0.8675, 0.2251], ["In", 0.3809, 0.5311, 0.743], ["O", 0.5163, 0.5738, 0.6817], ["O", 0.5508, 0.9008, 0.6464], ["O", 0.6744, 0.0149, 0.3169], ["O", 0.0445, 0.6638, 0.4665], ["O", 0.4636, 0.7183, 0.3938], ["O", 0.8465, 0.5639, 0.2914], ["In", 0.4502, 0.5499, 0.3486], ["O", 0.6696, 0.8911, 0.7301], ["In", 0.8436, 0.3447, 0.7326], ["Mg", 0.5258, 0.0688, 0.8766], ["O", 0.9222, 0.3601, 0.4115], ["Mg", 0.6845, 0.439, 0.5129], ["In", 0.7251, 0.7669, 0.5291], ["H", 0.7844, 0.3222, 0.2029], ["H", 0.5375, 0.9604, 0.2204], ["H", 0.4534, 0.1426, 0.2349], ["H", 0.0666, 0.2252, 0.2056], ["H", 0.3378, 0.8167, 0.8851], ["H", 0.7458, 0.2009, 0.9137], ["H", 0.1279, 0.2789, 0.8916], ["H", 0.5204, 0.2815, 0.9143]]}, "structure_after_r2scan": {"lattice_angstrom": [[11.424, 0.0, 0.0], [-5.712, 9.894, 0.0], [0.0, 0.0, 27.444]], "sites_fractional": [["W", 0.156, 0.5727, 0.068], ["Se", 0.8252, 0.241, 0.0067], ["Se", 0.823, 0.2386, 0.1278], ["W", 0.3227, 0.9061, 0.0669], ["Se", 0.9901, 0.5721, 0.0063], ["Se", 0.9889, 0.5733, 0.1282], ["W", 0.157, 0.0727, 0.0664], ["Se", 0.8238, 0.739, 0.0052], ["Se", 0.8225, 0.7393, 0.1273], ["W", 0.3238, 0.4068, 0.0672], ["Se", 0.9906, 0.0741, 0.0055], ["Se", 0.9898, 0.0706, 0.1273], ["W", 0.4906, 0.74, 0.0669], ["Se", 0.1565, 0.4072, 0.0075], ["Se", 0.1574, 0.406, 0.1284], ["W", 0.4897, 0.2398, 0.0663], ["Se", 0.1566, 0.9057, 0.0057], ["Se", 0.1566, 0.9069, 0.1278], ["W", 0.6561, 0.5731, 0.0661], ["Se", 0.3232, 0.2407, 0.0056], ["Se", 0.3234, 0.239, 0.1276], ["W", 0.8236, 0.9057, 0.0659], ["Se", 0.4889, 0.5731, 0.0056], ["Se", 0.491, 0.5738, 0.1279], ["W", 0.6575, 0.0727, 0.0663], ["Se", 0.3221, 0.7383, 0.0064], ["Se", 0.3236, 0.74, 0.1278], ["W", 0.8228, 0.4061, 0.0672], ["Se", 0.4899, 0.0721, 0.0057], ["Se", 0.4904, 0.0733, 0.1274], ["W", 0.9902, 0.74, 0.0668], ["Se", 0.6575, 0.4062, 0.0054], ["Se", 0.6548, 0.4066, 0.1269], ["W", 0.9906, 0.2393, 0.0674], ["Se", 0.6564, 0.9061, 0.0053], ["Se", 0.6593, 0.9067, 0.1268], ["O", 0.2049, 0.827, 0.544], ["In", 0.0063, 0.4185, 0.8592], ["O", 0.1018, 0.7954, 0.7736], ["O", 0.0314, 0.7867, 0.3539], ["O", 0.4523, 0.1766, 0.381], ["In", 0.6269, 0.4028, 0.3877], ["O", 0.0394, 0.0504, 0.7657], ["In", 0.4235, 0.3267, 0.8154], ["In", 0.8851, 0.3275, 0.5757], ["O", 0.4482, 0.6788, 0.8011], ["O", 0.6522, 0.3345, 0.4565], ["O", 0.0447, 0.2965, 0.5974], ["O", 0.2866, 0.399, 0.3177], ["O", 0.9604, 0.4535, 0.6553], ["O", 0.1572, 0.3962, 0.902], ["O", 0.8168, 0.6746, 0.5002], ["O", 0.6123, 0.3389, 0.7884], ["O", 0.6489, 0.7213, 0.3393], ["In", 0.8691, 0.5721, 0.6414], ["In", 0.0707, 0.2443, 0.7694], ["In", 0.9923, 0.6987, 0.5373], ["O", 0.733, 0.1904, 0.6226], ["In", 0.9819, 0.5527, 0.2435], ["In", 0.9656, 0.5616, 0.3577], ["O", 0.3977, 0.8847, 0.8551], ["O", 0.7851, 0.3959, 0.2226], ["O", 0.1616, 0.009, 0.677], ["In", 0.2352, 0.7253, 0.7824], ["In", 0.0136, 0.0851, 0.394], ["O", 0.2745, 0.6033, 0.4993], ["In", 0.2762, 0.2195, 0.6771], ["O", 0.6658, 0.707, 0.597], ["In", 0.1062, 0.5413, 0.4494], ["O", 0.4746, 0.2023, 0.2686], ["In", 0.3095, 0.7345, 0.254], ["O", 0.1625, 0.0543, 0.5771], ["In", 0.6333, 0.8561, 0.2877], ["O", 0.2109, 0.3473, 0.7043], ["In", 0.3222, 0.526, 0.8556], ["O", 0.7244, 0.1782, 0.525], ["In", 0.2285, 0.9326, 0.6136], ["O", 0.9164, 0.4697, 0.7987], ["In", 0.1361, 0.4405, 0.6564], ["O", 0.9675, 0.1386, 0.4599], ["O", 0.9765, 0.1772, 0.3341], ["O", 0.7252, 0.8954, 0.8267], ["O", 0.0348, 0.2272, 0.2371], ["O", 0.4779, 0.4529, 0.4154], ["Mg", 0.6734, 0.817, 0.4027], ["O", 0.0114, 0.3938, 0.5078], ["Mg", 0.7788, 0.0853, 0.8509], ["Mg", 0.6725, 0.4034, 0.279], ["In", 0.3379, 0.2453, 0.3239], ["O", 0.6887, 0.0951, 0.9109], ["O", 0.1672, 0.6253, 0.3797], ["O", 0.7796, 0.6058, 0.8441], ["In", 0.5049, 0.133, 0.7625], ["In", 0.8272, 0.2296, 0.349], ["O", 0.3901, 0.9077, 0.4403], ["Mg", 0.9908, 0.0703, 0.277], ["O", 0.6669, 0.199, 0.7125], ["O", 0.8411, 0.3759, 0.9007], ["In", 0.1198, 0.3858, 0.2891], ["O", 0.537, 0.4152, 0.5445], ["O", 0.161, 0.5368, 0.2347], ["O", 0.9815, 0.7688, 0.6112], ["In", 0.5944, 0.0325, 0.5767], ["O", 0.8682, 0.8822, 0.3911], ["In", 0.9021, 0.6529, 0.7813], ["O", 0.2592, 0.3743, 0.801], ["O", 0.8255, 0.5335, 0.7173], ["O", 0.4889, 0.8508, 0.5426], ["Mg", 0.3925, 0.8164, 0.6864], ["O", 0.4851, 0.4976, 0.8666], ["In", 0.0547, 0.0738, 0.513], ["O", 0.2377, 0.2712, 0.508], ["O", 0.4434, 0.1002, 0.5975], ["O", 0.8473, 0.9575, 0.6719], ["Mg", 0.6217, 0.4461, 0.7229], ["O", 0.8571, 0.4996, 0.5642], ["O", 0.9248, 0.2306, 0.7197], ["In", 0.9831, 0.9581, 0.6243], ["Mg", 0.237, 0.9124, 0.4764], ["In", 0.646, 0.7987, 0.6613], ["O", 0.2164, 0.1814, 0.3889], ["O", 0.965, 0.4222, 0.3061], ["O", 0.3385, 0.3214, 0.613], ["In", 0.5869, 0.2396, 0.6484], ["In", 0.5261, 0.1006, 0.3247], ["O", 0.1414, 0.7634, 0.2472], ["In", 0.371, 0.2191, 0.5546], ["In", 0.8373, 0.9314, 0.7558], ["Mg", 0.7469, 0.0866, 0.6846], ["O", 0.2812, 0.5448, 0.6], ["O", 0.1664, 0.0745, 0.2908], ["In", 0.9364, 0.7659, 0.4314], ["O", 0.6542, 0.4482, 0.6456], ["In", 0.4552, 0.777, 0.471], ["O", 0.259, 0.6233, 0.7188], ["In", 0.3014, 0.7205, 0.5714], ["O", 0.3532, 0.907, 0.3176], ["O", 0.7786, 0.7316, 0.7578], ["Mg", 0.1649, 0.9843, 0.7566], ["In", 0.837, 0.7452, 0.3227], ["In", 0.8498, 0.2319, 0.4637], ["O", 0.8101, 0.59, 0.3891], ["O", 0.3282, 0.1259, 0.79], ["In", 0.5201, 0.5053, 0.6102], ["O", 0.6993, 0.1106, 0.412], ["In", 0.5472, 0.8898, 0.7953], ["O", 0.6964, 0.3045, 0.3344], ["O", 0.9535, 0.2283, 0.8304], ["O", 0.4205, 0.7059, 0.3068], ["O", 0.6218, 0.093, 0.8153], ["O", 0.8328, 0.8905, 0.2739], ["O", 0.263, 0.7864, 0.6378], ["In", 0.7271, 0.4036, 0.8511], ["In", 0.5349, 0.122, 0.445], ["O", 0.3978, 0.9056, 0.7487], ["O", 0.1893, 0.6003, 0.8427], ["O", 0.0797, 0.9429, 0.4676], ["O", 0.3715, 0.1229, 0.4872], ["O", 0.5376, 0.427, 0.3203], ["O", 0.5165, 0.2457, 0.8811], ["In", 0.6366, 0.6589, 0.8185], ["O", 0.5193, 0.495, 0.7654], ["Mg", 0.3504, 0.7744, 0.3676], ["O", 0.8906, 0.9683, 0.5591], ["In", 0.3497, 0.2679, 0.4447], ["O", 0.4588, 0.2482, 0.702], ["In", 0.1894, 0.4059, 0.5418], ["In", 0.1726, 0.9017, 0.3025], ["O", 0.6572, 0.8239, 0.4719], ["O", 0.5096, 0.851, 0.2252], ["In", 0.3753, 0.5341, 0.7383], ["O", 0.5008, 0.6011, 0.6752], ["O", 0.5622, 0.921, 0.6439], ["O", 0.6716, 0.0478, 0.3089], ["O", 0.0583, 0.6924, 0.4651], ["O", 0.4674, 0.7189, 0.4008], ["O", 0.8484, 0.5873, 0.288], ["In", 0.4539, 0.5576, 0.3519], ["O", 0.6567, 0.915, 0.7299], ["In", 0.8607, 0.3687, 0.7307], ["Mg", 0.5245, 0.0712, 0.8778], ["O", 0.9343, 0.3859, 0.4084], ["Mg", 0.7036, 0.4632, 0.5112], ["In", 0.7363, 0.7899, 0.5306], ["H", 0.7813, 0.3115, 0.2152], ["H", 0.5392, 0.9371, 0.2096], ["H", 0.4308, 0.1535, 0.2393], ["H", 0.0727, 0.2573, 0.2052], ["H", 0.3414, 0.8066, 0.8747], ["H", 0.7427, 0.1925, 0.9173], ["H", 0.1312, 0.3029, 0.8962], ["H", 0.5014, 0.2763, 0.912]]}, "definitions": "The barrier for holes is the channel's valence edge less the insulator's, and that for electrons is the insulator's conduction edge less the channel's. By our own rule, the glass's valence edge passes over one filled level for every 20 anions, which in oxides usually puts it 0.2 to 0.7 eV under the highest, and with nitrogen can put it further. Its conduction edge passes over up to as many empty levels that are spread over fewer than ten atoms.", "run_times": ["r²SCAN and HSE06 on the channel in our DFT code, 2 runs (3 to 12 atoms): 24 to 45 s each on 16 vCPUs (AMD EPYC, Intel Xeon).", "melt, quench and vibrations of the glass with PET-MAD, 6 runs (120 atoms): 2,416 to 3,695 s each on 4 vCPUs (AMD EPYC).", "r²SCAN relaxation of the glass in our DFT code, 6 runs (120 atoms): 203 to 522 s each on 16 vCPUs (AMD EPYC).", "levels of the glass in our DFT code, once with HSE06 and twice with dielectric-dependent PBE0, 6 runs (120 atoms): 329 to 524 s each on 16 vCPUs (AMD EPYC).", "melt and quench of the film with PET-MAD, 16 runs (156 atoms): 2,394 to 3,899 s each on 4 vCPUs (AMD EPYC).", "relaxation of the sheet on the film with PET-MAD and D3, 16 runs (192 atoms): 492 to 819 s each on 4 vCPUs (AMD EPYC).", "r²SCAN+rVV10 relaxation of the stack in our DFT code, 16 runs (192 atoms): 117 to 301 s each on 16 vCPUs (AMD EPYC, Intel Xeon)."]}